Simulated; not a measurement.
{"step": "SiFN(CH3)2* → N(CH3)2* + SiF*", "face": "δ-Ni₂Si(100)", "about": "Part of a network of reactions for the thermal atomic layer deposition of Ni2Si on itself. The slab was cut from the crystal at rev-vdW-DF2's lattice (a = 5.016, b = 3.715, c = 7.040 Å), and is 6.9 Å thick, with its lowest 44% of atoms held and Ni outermost. In rev-vdW-DF2 it had the lowest surface energy, by only 1 to 3%, of 57 endings of 9 low-index faces that aren't polar, each in its smallest cell, at chemical potentials midway between those of the film's equilibria with its two neighbouring solids. In rev-vdW-DF2's tests of this slab with Cl, CO and an adatom, a finer k-mesh than the energies' moved an energy of adsorption by up to 0.007 eV (0.5%), a wider cell (where the site was the same) by 0.009 eV (0.7%), and more held layers by 0.07 eV (5.0%), where the percentages are of those energies' mean size. The film is taken to be this form of the crystal, though it may grow in another, or be amorphous.", "method": "Plane-wave PAW DFT in our DFT code. rev-vdW-DF2 made the structures and vibrations, from starts that learned potentials proposed, and r²SCAN+rVV10, optB88-vdW and RPBE are single points on those structures. optB88-vdW is close kin to rev-vdW-DF2, so their agreement shows little, and RPBE has no dispersion, so it binds large fragments too weakly. A star marks what is adsorbed. Each fragment is alone in its cell on a clean face, where a film that grows is crowded and rough. Energies are electronic, with no zero-point energy unless they say so. The slab is Ni48Si24, with its lowest 32 atoms held, in a cell of 1.05 nm² by 25 Å, with a dipole correction. Its k-mesh is 2×2 shifted for structures and 3×3 for energies, which are extrapolated from a Gaussian smearing of 0.2 eV. Each energy had a search for lower electronic states. rev-vdW-DF2's also tested for a magnet, and the other methods have spin only where it found one. Wavenumbers are with the slab held still, so by the reduced mass the stretch of a bond to one of its atoms is too low, by up to about half where that atom is much the lighter. Reactants and products are each at their lowest found, and apart, from runs that aren't among those timed here. Atoms count as bonded within 1.22 times the sum of their covalent radii plus 0.1 Å, and hollows of different stacking aren't told apart.", "search": "The learned potential PET-MAD began 18 scans and 40 guesses with the bonds half made, and refined the lowest, which it also tried at 24 other places. Another learned potential climbed from 32 copies of the lowest tops. DFT tried 4 of the lowest paths, and a lower one may exist. Moves between sites and conformers are taken to be faster than the step. One calculator jumped between all these structures, which is the likely cause of any warning on its trajectory's energy.", "known_errors": ["Against 15 barriers of small molecules on Ru, Rh, Ir and NiAl, derived from measurements (three are those of functionals that match molecular beams, one of them RPBE), the mean absolute error was 0.41 eV (46% of the mean size) in rev-vdW-DF2, 0.50 (55%) in r²SCAN+rVV10, 0.35 (39%) in optB88-vdW and 0.16 (18%) in RPBE. On average rev-vdW-DF2 put the 7 from the gas 0.56 eV (77%) too low, the 5 splittings on the surface 0.29 eV (31%) too low and the 3 recombinations 0.28 eV (22%) too high. In rev-vdW-DF2, 29 differences between them of over 0.2 eV (0.87 on average) were 58% off, and 86% had the right sign. So rev-vdW-DF2 missed our pass mark (0.2 eV and 25%, with differences under 50% off and 85% right in sign). RPBE met it. Trends between faces are barely tested. No measured case had a halogen, a precursor or a large ligand, or was on Mo or a silicide.", "A random 162 steps were searched again on PET-MAD alone, about three times as hard and from another seed. In rev-vdW-DF2 its top was over 0.1 eV lower (about 14% of a typical barrier) in 24, and that much higher in 11. Only 10 of the lower ones were converged saddles that lead to the products, and those were at most 0.5 eV lower.", "As a test of the program alone, VASP made r²SCAN+rVV10 single points on the same structures for 1099 steps of smaller fragments without spin. Its barriers differed from our DFT code's by a mean 0.004 eV (0.6% of their mean size), and by at most 0.03."], "outcome": "The top is a saddle that was converged on DFT's forces, with a negative curvature along its mode. DFT relaxations from its two sides gave the structures before and after it. Those could stop at 0.05 eV/Å, so either may be a shelf and no true minimum.", "top_above_the_reactants_eV": {"rev-vdW-DF2": 1.12, "r²SCAN+rVV10": 1.25, "optB88-vdW": 1.1, "RPBE": 1.26, "range": "0.16 eV, 14% of their mean size (0.15 eV without RPBE)"}, "reaction_energy_eV": {"rev-vdW-DF2": 0.47, "r²SCAN+rVV10": 0.69, "optB88-vdW": 0.45, "RPBE": 0.39, "range": "0.30 eV, 60% of their mean size (0.24 eV without RPBE)", "signs": "agree"}, "rates": {"about": "By transition-state theory, at kT/h over the highest in free energy of the top and the two sides, with no tunnelling, diffusion or count of equivalent paths. Where two fragments meet, a constant is per site, and is to be multiplied by both coverages. The adsorbate's atoms vibrate harmonically on a rigid slab, with imaginary modes and those under 50 cm⁻¹ raised to that, which understates the entropy of what is loosely bound.", "°C": [200, 300, 400], "forward": {"rev-vdW-DF2_zero_point_change_to_the_top_eV": -0.05, "rev-vdW-DF2_prefactor_over_the_top_at_300_°C_per_s": "1.0e+13", "log10_rate_constant_per_s": {"rev-vdW-DF2": [1.6, 3.7, 5.1], "r²SCAN+rVV10": [0.2, 2.5, 4.1], "optB88-vdW": [1.8, 3.8, 5.2], "RPBE": [0.2, 2.4, 4.1], "range": [1.6, 1.4, 1.1], "range_without_RPBE": [1.6, 1.3, 1.1]}}, "backward": {"rev-vdW-DF2_zero_point_change_to_the_top_eV": -0.03, "rev-vdW-DF2_prefactor_over_the_top_at_300_°C_per_s": "8.3e+12", "log10_rate_constant_per_s": {"rev-vdW-DF2": [6.3, 7.5, 8.3], "r²SCAN+rVV10": [7.2, 8.2, 8.9], "optB88-vdW": [6.2, 7.4, 8.2], "RPBE": [4.0, 5.6, 6.7], "range": [3.2, 2.6, 2.2], "range_without_RPBE": [1.0, 0.8, 0.7]}}}, "in_rev-vdW-DF2": {"apart": {"SiFN(CH3)2*": "N to 1 Ni; Si to 3 Ni", "N(CH3)2*": "N to 1 Ni and 1 Si", "SiF*": "Si to 4 Ni and 1 Si"}, "along_the_path": {"before": {"eV_against_the_top_on_the_structures_mesh": -0.47, "parting_N5–Si10_Å": 1.91, "bonded": "N to 1 Si; Si to 3 Ni and 2 Si"}, "top": {"eV_against_the_top_on_the_structures_mesh": 0.0, "parting_N5–Si10_Å": 2.54, "bonded": "N to 1 Si; Si to 3 Ni and 1 Si"}, "after": {"eV_against_the_top_on_the_structures_mesh": -0.76, "parting_N5–Si10_Å": 3.65, "bonded": "N to 1 Ni and 1 Si; Si to 4 Ni and 1 Si"}}, "at_the_top": {"bonds_to_the_slab_Å": {"N5–Si(s)": [1.87], "Si10–Ni(s)": [2.19, 2.2, 2.82], "Si10–Si(s)": [2.6]}, "own_bonds_Å": {"C1–N5": 1.48, "N5–C6": 1.48, "Si10–F11": 1.62}, "bader_charge_e": -0.18, "bader_charges_e": {"C1": 0.29, "N5": -1.3, "C6": 0.28, "Si10": 1.28, "F11": -0.86}, "work_function_eV": {"clean": 4.95, "with_it": 4.7}, "d_band_centre_of_the_bonded_atoms_when_clean_eV": -1.52, "largest_move_of_a_slab_atom_Å": 0.28, "wavenumbers_cm-1": "115i 53 99 116 143 164 192 220 232 258 272 300 343 492 803 871 1006 1062 1094 1115 1200 1379 1402 1413 1426 1434 1444 2897 2898 2971 2975 3007 3018", "structure_Å": "C1 0.00 0.00 2.20; H2 -0.34 -1.03 2.38; H3 0.99 -0.04 1.71; H4 0.09 0.52 3.16; N5 -0.97 0.71 1.34; C6 -2.29 0.71 2.00; H7 -2.65 -0.33 2.11; H8 -3.03 1.27 1.41; H9 -2.20 1.16 3.00; Si10 -0.69 3.24 1.30; F11 -0.56 3.20 2.92; Si(s) -0.90 0.41 -0.50; Ni(s) -1.31 2.59 -1.37; Si(s) 0.26 4.31 -0.87; Ni(s) 0.73 2.19 -0.02; Ni(s) -1.97 4.51 0.05"}}, "run_times": ["a search for a fragment's poses with the learned potential PET-MAD (83 atoms): 964 s on 16 vCPUs (Intel Xeon).", "a search for a step's saddles with the learned potential PET-MAD (83 atoms): 929 s on 16 vCPUs (Intel Xeon).", "rev-vdW-DF2 search for a saddle and its ends in our DFT code, with the learned potential PET-MAD choosing the steps, 2 runs (83 atoms): 368 to 1,174 s each on 16 vCPUs (Intel Xeon).", "rev-vdW-DF2 relaxation of a slab in our DFT code (72 atoms): 23 s on 16 vCPUs (AMD EPYC).", "rev-vdW-DF2 single point on a slab in our DFT code, with a search for lower electronic states, 3 runs (72 to 83 atoms): 17 to 425 s each on 16 vCPUs (AMD EPYC).", "r²SCAN+rVV10 single point on a slab in our DFT code, with a search for lower electronic states, 2 runs (72 to 83 atoms): 100 to 221 s each on 16 vCPUs (AMD EPYC, Intel Xeon).", "optB88-vdW single point on a slab in our DFT code, with a search for lower electronic states, 2 runs (72 to 83 atoms): 37 to 52 s each on 16 vCPUs (AMD EPYC).", "RPBE single point on a slab in our DFT code, with a search for lower electronic states, 2 runs (72 to 83 atoms): 30 to 51 s each on 16 vCPUs (AMD EPYC).", "searches for saddles and their ends with a learned potential, and not DFT (83 atoms): 8 s on one shared H100.", "rev-vdW-DF2 force constants of an adsorbate by finite differences in our DFT code, 2 runs (83 atoms): 438 to 578 s each on 16 vCPUs (AMD EPYC)."]}